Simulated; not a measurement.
{"formula": "ZrFeBC", "space_group": "P4/nmm", "property": "Bader charges", "method": {"name": "r²SCAN, with Bader's analysis of the density", "program": "our DFT code", "known_error": "In our tests on over 100 crystals, our DFT code's and VASP's mean charges of an element differed by 0.01 e in the median, and by about 0.3 e at most, in perchlorates, where our DFT code's match a calculation with all the electrons."}, "notes": ["A Bader charge is not an oxidation state: in a salt it's usually smaller, and in an alloy it also counts how the atoms share the space.", "Our own script averages the atoms' charges, and gives any maximum of the density on a bond between two like atoms of a non-metal or metalloid to those atoms.", "Electrons between the atoms, as in an electride, count as an atom's unless the density has a maximum there.", "The remaining notes are on the crystal's structure and ground state.", "r²SCAN puts the magnetic metals Cr, Fe and Co too low in energy beside many of their compounds, so one that has been made can seem unstable, most of all where that element is among its competing phases.", "r²SCAN can give a metal moments that are too large, or that the real one lacks, and can choose the wrong order."], "values": {"mean_charges_e": {"Zr": 2.02, "Fe": 0.12, "B": 0.1, "C": -2.24}, "mean_basin_volumes_Å3": {"Zr": 11.6, "Fe": 11.0, "B": 7.4, "C": 13.4}}, "structure": {"origin_choice": 2, "cell": {"a": 3.357, "c": 7.687}, "sites": [["Zr", "2c", 0.25, 0.25, 0.3438], ["Fe", "2a", 0.75, 0.25, 0], ["B", "2c", 0.25, 0.25, 0.8309], ["C", "2c", 0.25, 0.25, 0.6323]], "relaxed_in": "r²SCAN", "starting_structure": "a calculated one from the Alexandria database"}, "ground_state": {"method": "r²SCAN", "program": "our DFT code", "energy_above_hull_meV_per_atom": 90, "magnetic_order": "antiferromagnetic"}, "run_times": {"this_property": ["Our DFT code, r²SCAN single point with Bader charges (16 atoms, 484 k-points, spin-polarised): 21 s on 16 vCPUs (Intel Xeon)."]}}